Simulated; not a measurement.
{"formula": "BaIn2Te4", "space_group": "Cccm", "property": "electric field gradients and quadrupole couplings", "method": {"name": "r²SCAN+rVV10", "program": "dft", "known_error": "In our tests on 74 crystals, 83 quadrupole couplings of various elements lay typically 10% from the measured ones, and within 25% four times in five, though small ones can be far off."}, "notes": ["The gradients are for atoms at rest. Vzz is the tensor's principal value of largest size. A coupling is the size of eQVzz/h, for the isotope's tabulated quadrupole moment Q (Stone, IAEA, INDC(NDS)-0833, 2021). A site's number counts its element's sites in the structure's order.", "Spin–orbit coupling is left out, which can move the gradients at and beside In and Te. In our tests it moved some heavy elements' by next to nothing, and Bi's in Bi₂Se₃ by over half.", "The remaining notes are on the crystal's structure and ground state.", "The gap in r²SCAN+rVV10 is typically 20 to 30% too narrow, by our tests.", "With spin–orbit coupling a gap in r²SCAN+rVV10 is usually too narrow, so it needn't be nearer the real one than the gap without."], "structure": {"cell": {"a": 7.177, "b": 12.089, "c": 12.185}, "sites": [["Ba", "4a", 0, 0, 0.25], ["In", "8l", 0.0017, 0.2611, 0], ["Te", "8k", 0.25, 0.25, 0.1787], ["Te", "8l", 0.2343, 0.9284, 0]], "relaxed_in": "r²SCAN+rVV10", "starting_structure": "a calculated one from the Materials Project"}, "values": {"sites": {"Ba": {"Vzz_1e21_V_per_m2": 3.02, "asymmetry": 0.77, "isotope": "137Ba", "quadrupole_coupling_size_MHz": 17.2, "highest_NQR_line_MHz": 9.41}, "In": {"Vzz_1e21_V_per_m2": -2.86, "asymmetry": 0.56, "Vzz_axis": "at 23° to its shortest bond (to Te)", "isotope": "115In", "quadrupole_coupling_size_MHz": 53.4, "highest_NQR_line_MHz": 8.66}, "Te1": {"Vzz_1e21_V_per_m2": -35.8, "asymmetry": 0.23}, "Te2": {"Vzz_1e21_V_per_m2": -35.7, "asymmetry": 0.33}}}, "ground_state": {"method": "r²SCAN+rVV10", "program": "dft", "energy_above_hull_meV_per_atom": 0, "magnetic_order": "none"}, "notes_on_the_results": {"notes": ["By Löwdin's projections, In's p orbital along the axis of Vzz holds 0.57 electrons, and the two across it 0.58 each on average. These counts move charge from anions to cations, so they compare only between sites with like neighbours, and to about 0.03 electron. So small an imbalance says little about the gradient."]}, "run_times": {"this_property": ["r²SCAN+rVV10 single point with electric field gradients (14 atoms, 81 k-points): 72 s on 4 vCPUs (Intel Xeon).", "r²SCAN+rVV10 single point (14 atoms, 81 k-points): 2.0 min on 4 vCPUs (Intel Xeon).", "Together these used 13 vCPU-minutes."]}}